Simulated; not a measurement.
{"property": "core-level binding energies and their shifts (XPS)", "surface": "bare Si(100), with buckled dimers (p(2×2))", "species": "What this step leaves on the surface.", "step": "Dissociative adsorption, on bare Si(100), with buckled dimers (p(2×2)): Hf(NEtMe)₄ dissociates at its bond to NEtMe", "equation": "Hf(NEtMe)₄ → Hf(NEtMe)₃* + NEtMe*", "notation": "A star marks what is bound to the surface. NEtMe is ethylmethylamido.", "molecules": ["Hf(NEtMe)₄, tetrakis(ethylmethylamido)hafnium (TEMAH)"], "structure_from": "r²SCAN+rVV10 in our DFT code relaxed it, after a search with a learned potential. In that functional the step's energy is -4.13 eV, where a negative one is downhill. That doesn't show that the step occurs, and the product may have lower forms.", "series": ["Core levels after a step on several surfaces: Hf(NEtMe)₄ dissociates at its bond to NEtMe, changing the surface", "Core levels after a step on bare Si(100), with buckled dimers (p(2×2)): M(NEtMe)₄ dissociates at its bond to NEtMe, changing the central atom M", "Core levels after a step on bare Si(100), with buckled dimers (p(2×2)): HfL₄ dissociates at its bond to L, changing the ligand L"], "slab": "The slab was cut from the bulk crystal, with 7 atomic layers and an H-capped back. The lowest 2 layers and their H are held. Here its cell has 56 Si, 48 H, Hf, 12 C and 4 N in all, on 1.18 nm², which makes 0.85 of the added species per nm². The p(2×2) buckling stands in for the real face's closely related c(4×2).", "definition": "A binding energy is the energy that takes one electron out of that atom's core shell, with the other electrons relaxed and the nuclei held, as in the main line of an X-ray photoelectron spectrum (XPS). It counts from the clean face's vacuum level, with the substrate's own lines held where they are on the clean face, as spectra are aligned in practice. A measured spectrum counts from the sample's Fermi level, and so lies several eV lower, so it's the distances between the lines here, the substrate's included, that compare with one. A shift is this line less the other, so that a positive one is a higher binding energy. Its initial-state part is the change in the depth of the shell's Kohn–Sham level without a hole, and its final-state part is the rest, which is negative where the hole is better screened. Satellites, multiplets and vibrations are left out.", "method": "Plane-wave PAW DFT in VASP 6.6.1, in r²SCAN, HSE06 and PBEsol, all on that one structure, with a cutoff of 450 eV, real-space projectors, Gaussian smearing of 0.05 eV, a shifted 2×2 mesh, and the Coulomb kernel cut off across the vacuum. The PAW files are Si_GW, H, Hf_sv_GW, C and N_GW. Each energy is the difference of two self-consistent total energies, with and without the hole (ΔSCF). The hole is spherical and has no spin, and the rest of the core is frozen. The runs have no spin. The electron leaves the slab. Our own classical correction turns the thin slab, with a hole in every cell, into a thick solid with one hole. It treats the hole as a charge in a layered dielectric (after Komsa and Pasquarello, Phys. Rev. Lett. 110, 095505, 2013), whose permittivity is the slab's own answer to a field in r²SCAN. With a hole the bands' fillings are held, with few or no empty bands, so VASP's warnings of too few bands and of their order are expected. The energy is minimised until a step gains under 3 meV, or for at most 16 steps (twice, if those still gain over 30), in PBEsol from the ground state's orbitals, and then in each other functional from the last one's. That aims at the state which grows out of the ground state, though where the hole pulls an empty level down, electrons can drift into it. HSE06 took one point of that mesh, plus r²SCAN's change from there to the whole mesh. Charges are Bader's, from critic2, and count the hole's own. They're only a rough guide to a shift, since a hole makes its atom's basin swell, and the border between two atoms of one element moves easily. So a species' gain of Bader electrons overstates what the hole draws from the slab, most of all where its atom is bonded to the surface. A bond here is a distance within about 0.4 Å of the sum of two covalent radii.", "scale": "The calculation gives only differences, so each functional is made to match one measured line of each element, which no shift depends on: Hf 4f7/2 at 14.2 eV from the Fermi level in hafnium (as given by the X-Ray Data Booklet), with HSE06 made to match r²SCAN on HfCl4 gas instead; N 1s at 405.52 eV in NH3 gas (as given by Jana and Herbert, 2023); C 1s at 290.84 eV in CH4 gas (as given by Wang and Chong, 2025); Si 2p3/2 at 107.1 eV in SiH4 gas (our estimate from the 107.3 eV that Ozaki et al., 2016 give for Si 2p, which we take for the doublet's centre). ", "known_errors": "Our lab check was on bare and ended faces of Si, Ge, diamond and SiC, small organic molecules on Si and Ge, and bare III–V faces. r²SCAN missed 31 measured shifts between two lines of one element in one sample by 0.12 eV on average, or 25% of their mean size (HSE06 by 0.12 eV and PBEsol by 0.14 eV), and by 0.6 at most, and had the right sign in 24 of the 25 of 0.2 eV or more. It missed 6 distances between lines of unlike elements by 0.17 eV on average, or 0.06% (HSE06 by 0.16 eV and PBEsol by 0.24 eV), and by 0.3 at most. In a change of those from one species or surface to another it missed by 0.23 eV, or 25% of the changes' mean size. That met our own marks. It had no case like this one, with such a species on this sort of substrate, so these values' errors may be larger. A transition metal's own line in a compound is less sure: r²SCAN missed 6 measured shifts of Ti, Cr, Fe and Co between gases by 0.45 eV on average, or 18% (HSE06 by 0.30 eV). The scale of Hf is set in a metallic crystal, and carries over to other materials less well. On such scales r²SCAN's binding energies of gases were off from measurements by -0.1 to +0.1 eV for Sn, -1.2 to -0.3 eV for Ti, -1.1 to -0.3 eV for Cr, +0.3 to +0.4 eV for Fe and +0.2 to +0.9 eV for Co (at most 0.3%), and no other element was tested. A distance between such a line and another element's has that error too, and shifts between like compounds should be surer. On the molecules by which we chose the PAW files, r²SCAN's shifts differed on average from those of all-electron PySCF, whose whole core relaxes, by 0.04 eV for Hf (2%; 3 molecules; 0.25 eV in the final-state part alone), 0.04 eV for N (1%; 8 molecules; 0.02 eV in the final-state part alone), 0.05 eV for C (1%; 10 molecules; 0.03 eV in the final-state part alone) and 0.18 eV for Si (7%; 6 molecules; 0.11 eV in the final-state part alone). In tests on a few insulators and semiconductors, a line moved by 0.03 eV on average and 0.16 at most with the holes twice as far apart, at the same coverage (21 holes, in PBEsol); by 0.03 eV on average and 0.10 at most with a thicker slab (9 holes, in PBEsol); by 0.01 eV on average and 0.08 at most with a finer k-mesh (15 holes, in PBEsol); by 0.03 eV on average and 0.13 at most with a cutoff of 600 eV and exact projectors (9 holes, in r²SCAN). No shift of a surface species from a free molecule was checked against measurements, and such a one also has the error of the face's vacuum level. The lines are for this coverage, and include the field of the species in the other cells. In three PBEsol tests outside metals, a quarter of the coverage moved a line by 0.14 to 0.37 eV, or 14 to 27% of the species' change to the vacuum level. A line also depends on its structure: bonds 0.02 Å shorter moved one molecule's Hf 4f by 0.22 eV.", "doubts_on_the_structure": ["Each line's atom is described by its bonds in the structure that was used."], "not_calculated": "The lines of 2 further sorts of atom in or beside the species.", "substrate": {"about": "Its own lines are of a hole on one atom near the clean slab's middle, which is only 4 Å under its outermost atoms, moved by their initial-state shifts to the mean of that element's atoms there.", "binding_energy_eV": {"Si 2p3/2": {"r²SCAN": 104.24, "HSE06": 104.29, "PBEsol": 104.34}}, "standard_deviation_of_those_atoms'_levels_in_r²SCAN_eV": {"Si": 0.17}, "electronic_permittivity_in_the_slab's_middle_in_r²SCAN": 12.7, "change_of_the_vacuum_level_from_the_clean_face's_in_r²SCAN_eV": -1.7}, "lines": [{"line": "Hf 4f7/2", "atom": "Hf1", "which_is": "Hf in C9H24HfN3, bonded to 3 N, and to Si of the surface", "atoms_like_it_with_itself": 1, "bond_lengths_ang": {"N": [2.0, 2.0, 2.25], "surface Si": [2.66]}, "height_over_the_clean_face's_outermost_heavy_atom_ang": 1.7, "doubt": "Its energy was slow to settle, probably as electrons drifted into a level that the hole pulls down. So every functional's value may include some or all of that transfer, and a measured line may be split, or lie higher. ", "binding_energy_eV": {"r²SCAN": 20.87, "HSE06": 20.86, "PBEsol": 20.51}, "shifts": [{"from": "free Hf(NEtMe)4's Hf bonded to 4 N", "eV": {"r²SCAN": 0.73, "HSE06": 0.74, "PBEsol": 0.65}, "initial-state_part_in_r²SCAN_eV": 2.65, "final-state_part_in_r²SCAN_eV": -1.92}], "in_r²SCAN": {"bader_charge_without_and_with_the_hole_e": [2.09, 1.86], "species'_gain_of_bader_electrons_with_the_hole": 0.67, "correction_for_the_hole's_images_already_included_eV": 2.82}}, {"line": "N 1s", "atom": "N2", "which_is": "N in C9H24HfN3, bonded to 2 C and Hf, and to Si of the surface", "atoms_like_it_with_itself": 1, "bond_lengths_ang": {"C": [1.48, 1.49], "Hf": [2.25], "surface Si": [1.87]}, "height_over_the_clean_face's_outermost_heavy_atom_ang": 1.3, "binding_energy_eV": {"r²SCAN": 404.41, "HSE06": 404.48, "PBEsol": 404.45}, "shifts": [{"from": "free Hf(NEtMe)4's N bonded to 2 C and Hf", "eV": {"r²SCAN": 1.65, "HSE06": 1.66, "PBEsol": 1.51}, "initial-state_part_in_r²SCAN_eV": 3.3, "final-state_part_in_r²SCAN_eV": -1.65}], "in_r²SCAN": {"bader_charge_without_and_with_the_hole_e": [-1.53, -1.34], "species'_gain_of_bader_electrons_with_the_hole": 0.27, "correction_for_the_hole's_images_already_included_eV": 2.8}}, {"line": "C 1s", "atom": "C3", "which_is": "C in C9H24HfN3, bonded to 3 H and N", "atoms_like_it_with_itself": 3, "bond_lengths_ang": {"H": [1.1, 1.1, 1.1], "N": [1.46]}, "height_over_the_clean_face's_outermost_heavy_atom_ang": 2.2, "binding_energy_eV": {"r²SCAN": 290.98, "HSE06": 290.98, "PBEsol": 290.84}, "shifts": [{"from": "free Hf(NEtMe)4's C bonded to 3 H and N (the mean of 4 such atoms, at 290.79 eV in r²SCAN, which lie from 290.73 to 290.92)", "eV": {"r²SCAN": 0.19, "HSE06": 0.17, "PBEsol": 0.08}, "initial-state_part_in_r²SCAN_eV": 1.71, "final-state_part_in_r²SCAN_eV": -1.52}], "in_r²SCAN": {"bader_charge_without_and_with_the_hole_e": [0.35, -0.81], "species'_gain_of_bader_electrons_with_the_hole": 0.21, "range_of_the_like_atoms'_initial-state_shifts_from_this_one_eV": [-0.08, 0.06], "correction_for_the_hole's_images_already_included_eV": 2.96}}, {"line": "N 1s", "atom": "N4", "which_is": "N in C3H8N, bonded to 2 C, and to Si of the surface", "atoms_like_it_with_itself": 1, "bond_lengths_ang": {"C": [1.45, 1.45], "surface Si": [1.74]}, "height_over_the_clean_face's_outermost_heavy_atom_ang": 1.4, "binding_energy_eV": {"r²SCAN": 403.02, "HSE06": 402.98, "PBEsol": 403.11}, "shifts": [{"from": "free Hf(NEtMe)4's N bonded to 2 C and Hf", "eV": {"r²SCAN": 0.27, "HSE06": 0.17, "PBEsol": 0.18}, "initial-state_part_in_r²SCAN_eV": 1.63, "final-state_part_in_r²SCAN_eV": -1.36}], "in_r²SCAN": {"bader_charge_without_and_with_the_hole_e": [-1.56, -1.35], "species'_gain_of_bader_electrons_with_the_hole": 0.18, "correction_for_the_hole's_images_already_included_eV": 2.81}}, {"line": "N 1s", "atom": "N5", "which_is": "N in C9H24HfN3, bonded to 2 C and Hf", "atoms_like_it_with_itself": 2, "bond_lengths_ang": {"C": [1.45, 1.46], "Hf": [2.0]}, "height_over_the_clean_face's_outermost_heavy_atom_ang": 2.9, "binding_energy_eV": {"r²SCAN": 403.44, "HSE06": 403.47, "PBEsol": 403.53}, "shifts": [{"from": "free Hf(NEtMe)4's N bonded to 2 C and Hf", "eV": {"r²SCAN": 0.69, "HSE06": 0.65, "PBEsol": 0.59}, "initial-state_part_in_r²SCAN_eV": 2.17, "final-state_part_in_r²SCAN_eV": -1.48}], "in_r²SCAN": {"bader_charge_without_and_with_the_hole_e": [-1.26, -1.19], "species'_gain_of_bader_electrons_with_the_hole": 0.31, "correction_for_the_hole's_images_already_included_eV": 3.04}}, {"line": "C 1s", "atom": "C6", "which_is": "C in C3H8N, bonded to 2 H, N and C", "atoms_like_it_with_itself": 1, "bond_lengths_ang": {"H": [1.1, 1.1], "N": [1.45], "C": [1.52]}, "height_over_the_clean_face's_outermost_heavy_atom_ang": 1.5, "binding_energy_eV": {"r²SCAN": 290.43, "HSE06": 290.41, "PBEsol": 290.37}, "shifts": [{"from": "free Hf(NEtMe)4's C bonded to 2 H, N and C", "eV": {"r²SCAN": -0.39, "HSE06": -0.45, "PBEsol": -0.47}, "initial-state_part_in_r²SCAN_eV": 1.23, "final-state_part_in_r²SCAN_eV": -1.62}], "in_r²SCAN": {"bader_charge_without_and_with_the_hole_e": [0.38, -0.75], "species'_gain_of_bader_electrons_with_the_hole": 0.14, "correction_for_the_hole's_images_already_included_eV": 2.85}}, {"line": "C 1s", "atom": "C7", "which_is": "C in C3H8N, bonded to 3 H and C", "atoms_like_it_with_itself": 1, "bond_lengths_ang": {"H": [1.09, 1.09, 1.09], "C": [1.52]}, "height_over_the_clean_face's_outermost_heavy_atom_ang": 2.6, "binding_energy_eV": {"r²SCAN": 289.88, "HSE06": 289.84, "PBEsol": 289.81}, "shifts": [{"from": "free Hf(NEtMe)4's C bonded to 3 H and C", "eV": {"r²SCAN": -0.22, "HSE06": -0.28, "PBEsol": -0.3}, "initial-state_part_in_r²SCAN_eV": 1.28, "final-state_part_in_r²SCAN_eV": -1.5}], "in_r²SCAN": {"bader_charge_without_and_with_the_hole_e": [0.0, -1.13], "species'_gain_of_bader_electrons_with_the_hole": 0.17, "correction_for_the_hole's_images_already_included_eV": 2.99}}, {"line": "C 1s", "atom": "C8", "which_is": "C in C9H24HfN3, bonded to 2 H, N and C", "atoms_like_it_with_itself": 3, "bond_lengths_ang": {"H": [1.09, 1.1], "N": [1.49], "C": [1.52]}, "height_over_the_clean_face's_outermost_heavy_atom_ang": 2.3, "binding_energy_eV": {"r²SCAN": 290.98, "HSE06": 291.01, "PBEsol": 290.88}, "shifts": [{"from": "free Hf(NEtMe)4's C bonded to 2 H, N and C", "eV": {"r²SCAN": 0.16, "HSE06": 0.15, "PBEsol": 0.05}, "initial-state_part_in_r²SCAN_eV": 1.95, "final-state_part_in_r²SCAN_eV": -1.79}], "in_r²SCAN": {"bader_charge_without_and_with_the_hole_e": [0.25, -0.78], "species'_gain_of_bader_electrons_with_the_hole": 0.25, "range_of_the_like_atoms'_initial-state_shifts_from_this_one_eV": [-0.06, 0.02], "correction_for_the_hole's_images_already_included_eV": 2.9}}, {"line": "Si 2p3/2", "atom": "Si9", "which_is": "surface Si bonded to 3 Si, and to N of the species", "atoms_like_it_with_itself": 1, "bond_lengths_ang": {"Si": [2.37, 2.38, 2.41], "species N": [1.74]}, "height_over_the_clean_face's_outermost_heavy_atom_ang": -0.2, "binding_energy_eV": {"r²SCAN": 104.51, "HSE06": 104.56, "PBEsol": 104.56}, "shifts": [{"from": "the substrate's own line", "eV": {"r²SCAN": 0.27, "HSE06": 0.26, "PBEsol": 0.22}, "initial-state_part_in_r²SCAN_eV": 0.07, "final-state_part_in_r²SCAN_eV": 0.2}], "in_r²SCAN": {"bader_charge_without_and_with_the_hole_e": [0.87, -0.25], "correction_for_the_hole's_images_already_included_eV": 2.63}}, {"line": "Si 2p3/2", "atom": "Si10", "which_is": "surface Si bonded to 3 Si, and to N of the species", "atoms_like_it_with_itself": 1, "bond_lengths_ang": {"Si": [2.36, 2.39, 2.39], "species N": [1.87]}, "height_over_the_clean_face's_outermost_heavy_atom_ang": -0.4, "binding_energy_eV": {"r²SCAN": 104.93, "HSE06": 105.01, "PBEsol": 104.96}, "shifts": [{"from": "the substrate's own line", "eV": {"r²SCAN": 0.69, "HSE06": 0.72, "PBEsol": 0.62}, "initial-state_part_in_r²SCAN_eV": 0.56, "final-state_part_in_r²SCAN_eV": 0.13}], "in_r²SCAN": {"bader_charge_without_and_with_the_hole_e": [0.3, -0.53], "correction_for_the_hole's_images_already_included_eV": 2.64}}, {"line": "Si 2p3/2", "atom": "Si11", "which_is": "surface Si bonded to 3 Si, and to Hf of the species", "atoms_like_it_with_itself": 1, "bond_lengths_ang": {"Si": [2.35, 2.36, 2.39], "species Hf": [2.66]}, "height_over_the_clean_face's_outermost_heavy_atom_ang": -0.3, "binding_energy_eV": {"r²SCAN": 104.0, "HSE06": 104.1, "PBEsol": 104.11}, "shifts": [{"from": "the substrate's own line", "eV": {"r²SCAN": -0.25, "HSE06": -0.19, "PBEsol": -0.23}, "initial-state_part_in_r²SCAN_eV": -0.22, "final-state_part_in_r²SCAN_eV": -0.03}], "in_r²SCAN": {"bader_charge_without_and_with_the_hole_e": [-0.28, -1.4], "correction_for_the_hole's_images_already_included_eV": 2.63}}], "agreement_of_the_functionals": {"shifts_whose_sign_they_agree_on": 9, "shifts_whose_sign_they_disagree_on": 0, "other_shifts_within_0.1_eV_of_zero_in_one_or_more": 2, "their_mean_span": "0.09 eV, or 19% of the shifts' mean size"}, "clean_face's_top_atoms'_binding_energies_in_r²SCAN_eV": ["Si bonded to 3 Si, 0.0 Å deep: 103.74", "Si bonded to 4 Si, 1.5 Å deep: 104.27", "Si bonded to 3 Si, 0.7 Å deep: 104.46"], "structure": {"about": "In Å, with z along the outward normal. The atoms with lines are numbered, and the rest of the species and the slab's nearest atoms follow.", "cell_ang": [[10.872, 0.0, 0.0], [0.0, 10.872, 0.0], [0.0, 0.0, 26.0]], "atoms": ["Hf1 0.00 0.00 0.00", "N2 1.13 1.92 -0.37", "C3 -2.43 1.55 0.52", "N4 -4.29 -3.46 -0.31", "N5 -1.41 0.76 1.19", "C6 -5.25 -2.37 -0.22", "C7 -4.94 -1.38 0.89", "C8 2.26 2.13 0.58", "Si9 -3.88 -3.99 -1.91", "Si10 1.63 1.47 -2.11", "Si11 -1.28 -1.20 -2.00", "C -4.33 -4.36 0.83", "H -5.09 -1.81 1.88", "H -3.91 -1.05 0.80", "H -5.60 -0.51 0.80", "H -5.25 -1.83 -1.18", "H -6.28 -2.76 -0.11", "H -3.64 -5.19 0.66", "H -4.01 -3.84 1.75", "H -5.33 -4.77 1.00", "C -2.76 0.11 3.22", "C -1.51 0.78 2.65", "H -2.79 -0.94 2.94", "H -3.67 0.58 2.85", "H -2.75 0.19 4.31", "H -1.47 1.82 2.99", "H -0.63 0.28 3.05", "H -3.44 1.13 0.64", "H -2.25 1.57 -0.57", "H -2.44 2.59 0.86", "C 0.13 -3.79 1.14", "C -0.16 -2.36 1.57", "N 0.85 -1.38 1.17", "C 2.16 -1.60 1.75", "H 1.04 -4.18 1.60", "H 0.25 -3.85 0.05", "H -0.70 -4.44 1.42", "H -1.13 -2.06 1.14", "H -0.29 -2.32 2.66", "H 2.83 -0.79 1.47", "H 2.61 -2.53 1.39", "H 2.09 -1.65 2.84", "C 1.84 2.11 2.04", "C 0.26 3.12 -0.39", "H 2.72 2.29 2.67", "H 1.42 1.15 2.33", "H 1.11 2.89 2.28", "H 3.00 1.34 0.39", "H 2.74 3.08 0.33", "H 0.85 4.00 -0.67", "H -0.20 3.29 0.58", "H -0.53 3.00 -1.13", "Si -3.07 -2.16 -3.19", "Si 2.50 3.36 -3.23", "Si 0.37 -2.81 -2.51", "Si -5.71 -4.86 -3.18", "Si -0.29 0.58 -3.23", "Si 3.21 -0.30 -1.74", "Si -2.18 -5.69 -1.71", "Si 4.16 4.33 -1.84", "Si 4.89 0.66 -3.15", "Si -3.09 -7.33 -3.17", "Si 3.73 2.03 -4.71", "Si 1.02 -0.68 -4.72", "Si -0.53 -4.83 -3.17", "Si -1.72 -3.38 -4.68", "Si -4.46 -0.69 -4.42", "Si -4.43 -6.10 -4.70"]}, "run_times": ["the ground state of a slab in VASP, in PBEsol and then r²SCAN, with its answer to a field (121 atoms): 744 s on 16 vCPUs (AMD EPYC).", "the ground state of a slab in VASP, in PBEsol and then r²SCAN and then HSE06 (121 atoms): 1,155 s on 16 vCPUs (Intel Xeon).", "a core hole of a slab in VASP, in PBEsol and then r²SCAN, 11 runs (121 atoms): 286 to 549 s each on 16 vCPUs (AMD EPYC, Intel Xeon).", "a core hole of a slab in VASP, in PBEsol and then r²SCAN and then HSE06, 11 runs (121 atoms): 560 to 1,144 s each on 16 vCPUs (AMD EPYC)."]}